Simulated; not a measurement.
{"formula": "BaMg2BiSb", "space_group": "P3m1", "property": "piezoelectric response", "method": {"name": "r²SCAN+rVV10, from the Berry phases and stresses of strained cells, the Born charges and the vibrations at Γ, at 0 K, with the response to a field in r²SCAN", "program": "dft", "known_error": "In our tests of r²SCAN on three crystals like wurtzite, d₃₃ was 2 to 20% from the measured one, and a soft crystal's coefficients, or those whose electrons' and atoms' parts largely cancel, can be much further off."}, "notes": ["The coefficients are the independent ones of one domain, in Voigt's notation, with x along a and y in the plane of a and b. e is for a held strain, and d for a free crystal. Both change sign in the inverted crystal.", "The values leave out spin–orbit coupling.", "The remaining notes are on the crystal's structure and ground state.", "Without spin–orbit coupling, the gap in r²SCAN+rVV10 of a compound of Pb, Bi or Po can be far wider than the real one, as it is in PbTe and Bi₂Te₃.", "With spin–orbit coupling a gap in r²SCAN+rVV10 is usually too narrow, so it needn't be nearer the real one than the gap without."], "caution": "Some of these results are doubtful; see the notes after them.", "values": {"largest_longitudinal_e_C_per_m2": 0.0, "largest_longitudinal_d_pC_per_N": 0.1, "largest_shear_d_pC_per_N": 0.3, "size_of_hydrostatic_d_pC_per_N": 0.2, "largest_longitudinal_g_mV_m_per_N": 1.0, "largest_thickness_coupling_k2_percent": 0.0, "largest_shear_thickness_coupling_k2_percent": 0.0, "largest_clamped_film_e31f_C_per_m2": 0.01, "largest_harvesting_figure_GPa": 0.0, "e_C_per_m2": {"e15": 0.01, "e22": 0.0, "e31": -0.01, "e33": 0.0}, "d_pC_per_N": {"d15": 0.3, "d22": 0.1, "d31": -0.1, "d33": 0.0}, "elastic_constants_GPa": {"C11": 74.3, "C12": 22.0, "C13": 21.8, "C33": 70.8, "C44": 29.5, "C14": 7.8}}, "structure": {"cell": {"a": 4.817, "c": 8.196}, "sites": [["Ba", "1a", 0, 0, 0], ["Mg", "1b", "1/3", "2/3", 0.3712], ["Mg", "1c", "2/3", "1/3", 0.6168], ["Bi", "1b", "1/3", "2/3", 0.7319], ["Sb", "1c", "2/3", "1/3", 0.2647]], "relaxed_in": "r²SCAN+rVV10", "starting_structure": "a calculated one from the Open Quantum Materials Database"}, "ground_state": {"method": "r²SCAN+rVV10", "program": "dft", "energy_above_hull_meV_per_atom": 2, "magnetic_order": "none"}, "notes_on_the_results": {"notes": ["The longitudinal e is largest in size along (x, y, z) = (0.00, 0.95, 0.30), at 0.00 C/m². Of that, 0.00 comes from the electrons with the atoms held, and 0.00 from the atoms' shifts.", "A plate's most nearly longitudinal thickness vibration has a coupling k² of under 0.1%, however the plate is cut. A shear thickness vibration's k² is under 0.1% in any cut.", "In a film that its substrate holds in the plane, the transverse coefficient e₃₁,f, which is the charge on its faces for a stretch in the plane, is up to 0.01 C/m² in size, with the film's normal along (x, y, z) = (0.00, −0.58, 0.81). The harvesting figure e₃₁,f²/ε is under 0.1 GPa.", "In size, the largest longitudinal d is 0.1 pC/N, along (x, y, z) = (0.00, 0.92, 0.40). The largest voltage coefficient g of a plate with electrodes on its faces, which is d over the free crystal's permittivity, both along its normal, is 1.0 mV m/N, along (x, y, z) = (0.00, 0.93, 0.37). The largest shear coefficient of any cut is 0.3 pC/N in size, with the field along a, and the shear in a plane that contains the field. The hydrostatic coefficient, which is the polarisation that an equal pressure on all sides gives, is 0.2 pC/N in size. For a field along the polar axis, in whichever sense gives the larger result, the least of the three principal strain coefficients is 0.0 pC/N. That is no further from zero than its error of 0.8 pC/N, so its sign isn't settled.", "No total e here reaches 0.1 C/m², and two programs' values can differ by 0.02 C/m², so e and the figures that follow from it are rough.", "A run warned that its k-mesh is coarse for the Berry phase, since the states at two neighbouring points overlap by only 0.80. So e and the figures that follow from it may be off, by an amount that we haven't tested."]}, "run_times": {"this_property": ["r²SCAN+rVV10 finite-difference Γ-point phonons with their ground state (5 atoms, 196 k-points): 24 s on 16 vCPUs (AMD EPYC).", "r²SCAN DFPT permittivity and Born charges with their ground state (5 atoms, 196 k-points, 405-point k-mesh for the density and further k-points of its own for the field's response): 33 s on 16 vCPUs (AMD EPYC).", "r²SCAN+rVV10 single point with Berry-phase polarisation, 5 runs (5 atoms, 196 k-points): 11 to 19 s each on 4 vCPUs (Intel Xeon), summing to 85 s.", "Together these used 21 vCPU-minutes."]}}